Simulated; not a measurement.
{"fragment": "CH2CHCHCH", "formula": "C4H5", "face": "C54-TiSi₂(111)", "about": "Part of a network of reactions for the thermal atomic layer deposition of TiSi2 on itself. The slab was cut from the crystal at rev-vdW-DF2's lattice (a = 4.805, b = 8.267, c = 8.541 Å), and is 6.9 Å thick, with its lowest 42% of atoms held and Si outermost. In rev-vdW-DF2 it had the lowest surface energy of 26 endings of 9 low-index faces that aren't polar, each in its smallest cell, at chemical potentials midway between those of the film's equilibria with its two neighbouring solids. In rev-vdW-DF2's tests of this slab with Cl, CO and an adatom, a finer k-mesh than the energies' moved an energy of adsorption by up to 0.01 eV (1.1%), a wider cell (where the site was the same) by 0.006 eV (0.5%), and more held layers by 0.04 eV (3.5%), where the percentages are of those energies' mean size. The film is taken to be this form of the crystal, though it may grow in another, or be amorphous.", "method": "Plane-wave PAW DFT. rev-vdW-DF2 made the structures and vibrations, from starts that learned potentials proposed, and r²SCAN+rVV10, optB88-vdW and RPBE are single points on those structures. optB88-vdW is close kin to rev-vdW-DF2, so their agreement shows little, and RPBE has no dispersion, so it binds large fragments too weakly. A star marks what is adsorbed. Each fragment is alone in its cell on a clean face, where a film that grows is crowded and rough. Energies are electronic, with no zero-point energy unless they say so. The slab is Ti24Si48, with its lowest 30 atoms held, in a cell of 1.36 nm² by 22.5 Å, with a dipole correction. Its k-mesh is 2×2 shifted for structures and 3×3 for energies, which are extrapolated from a Gaussian smearing of 0.2 eV. Each energy had a search for lower electronic states. rev-vdW-DF2's also tested for a magnet, and the other methods have spin only where it found one. Free molecules and solids were relaxed in rev-vdW-DF2 too, in cells and meshes of their own, and each method has one cutoff for them and the slab. Atoms count as bonded within 1.22 times the sum of their covalent radii plus 0.1 Å, and hollows of different stacking aren't told apart. Wavenumbers are with the slab held still, so by the reduced mass the stretch of a bond to one of its atoms is too low, by up to about half where that atom is much the lighter.", "search": "The learned potential PET-MAD relaxed 112 starts, which were made by docking it at random sites. It then tried 64 changes to the lowest. Another learned potential relaxed 144 more starts. DFT relaxed 5 of the proposed structures.", "known_errors": ["Against 9 binding energies of H, O and small molecules on Ru, Rh and Ir, derived from measurements, the mean absolute error was 0.33 eV (29% of the mean size) in rev-vdW-DF2, 0.49 (43%) in r²SCAN+rVV10, 0.33 (29%) in optB88-vdW and 0.29 (25%) in RPBE. In rev-vdW-DF2, all of them were too strong. RPBE's error is mostly that of NH₃ and two alkanes, which it binds too weakly or not at all. In rev-vdW-DF2, 7 differences between them of over 0.2 eV (0.61 on average) were 25% off, and 100% had the right sign. So rev-vdW-DF2 missed our pass mark (0.2 eV and 25%, with differences under 50% off and 85% right in sign). Trends between faces are barely tested. No measured case had a halogen, a precursor or a large ligand, or was on Mo or a compound.", "A random 75 early fragments were searched again, about three times as hard and from another seed. In rev-vdW-DF2 that found a state over 0.1 eV lower (3% of a mean formation energy) in 6 of them, by at most 0.8 eV. The larger ones among them had had about 50 to 65 starts on PET-MAD, where later ones have 112."], "first_starts_that_became_something_else_on_PET-MAD": {"cyclo[CH2CHCHCH]*": 2}, "formation_energy_eV": {"reaction": "4 CH4(g) → CH2CHCHCH* + 5.5 H2(g)", "rev-vdW-DF2": 3.8, "r²SCAN+rVV10": 4.36, "optB88-vdW": 3.82, "RPBE": 5.29, "range": "1.49 eV, 35% of their mean size (0.56 eV without RPBE)", "signs": "agree"}, "in_rev-vdW-DF2": {"bonded": "C to 1 Si and 1 Ti (×2); C to 1 Ti; C to 1 Si", "bonds_to_the_slab_Å": {"C1–Si(s)": [1.89], "C1–Ti(s)": [2.33], "C3–Ti(s)": [2.34], "C5–Si(s)": [2.32], "C5–Ti(s)": [2.6], "C7–Si(s)": [1.94]}, "own_bonds_Å": {"C1–H2": 1.09, "C1–C3": 1.41, "C3–H4": 1.09, "C3–C5": 1.45, "C5–H6": 1.1, "C5–C7": 1.53, "C7–H8": 1.11, "C7–H9": 1.1}, "bader_charge_e": -1.77, "bader_charges_e": {"C1": -0.88, "H2": 0.03, "C3": -0.15, "H4": 0.04, "C5": -0.27, "H6": 0.03, "C7": -0.59, "H8": 0.01, "H9": 0.01}, "work_function_eV": {"clean": 4.68, "with_it": 4.38}, "d_band_centre_of_the_bonded_atoms_when_clean_eV": 1.13, "largest_move_of_a_slab_atom_Å": 0.82, "poses_and_their_eV_above_it_on_the_structures_mesh": [["C to 1 Si and 1 Ti (×2); C to 1 Ti; C to 1 Si", 0.0], ["C to 2 Si and 1 Ti; C to 1 Si", 0.53], ["C to 1 Si and 2 Ti; C to 1 Ti; C to 1 Si", 0.54]], "structure_Å": "C1 0.00 0.00 0.92; H2 -0.90 0.60 1.05; C3 1.22 0.40 1.48; H4 1.37 1.34 2.02; C5 2.28 -0.60 1.41; H6 3.20 -0.34 1.96; C7 1.66 -1.98 1.62; H8 1.33 -2.08 2.67; H9 2.34 -2.81 1.39; Ti(s) 1.47 0.41 -0.84; Si(s) 0.12 -1.83 0.45; Si(s) 3.39 -1.10 -0.56"}, "notes_on_the_results": {"doubts": ["It moves an atom of the slab by 0.82 Å, so it doesn't simply lie on the face as that was cut."]}, "run_times": ["a search for a fragment's poses with the learned potential PET-MAD (81 atoms): 562 s on 16 vCPUs (AMD EPYC).", "relaxations with a learned potential, and not DFT (81 atoms): 30 s on one shared H100.", "rev-vdW-DF2 relaxation of a slab, 6 runs (72 to 81 atoms): 25 to 158 s each on 16 vCPUs (AMD EPYC).", "rev-vdW-DF2 single point on a slab, with a search for lower electronic states, 3 runs (72 to 81 atoms): 15 to 249 s each on 16 vCPUs (AMD EPYC).", "r²SCAN+rVV10 single point on a slab, with a search for lower electronic states, 2 runs (72 to 81 atoms): 68 to 115 s each on 16 vCPUs (AMD EPYC).", "optB88-vdW single point on a slab, with a search for lower electronic states, 2 runs (72 to 81 atoms): 23 to 64 s each on 16 vCPUs (AMD EPYC).", "RPBE single point on a slab, with a search for lower electronic states, 2 runs (72 to 81 atoms): 31 to 44 s each on 16 vCPUs (AMD EPYC).", "rev-vdW-DF2 force constants of an adsorbate by finite differences in the DFT code, 2 runs (81 atoms): 327 to 402 s each on 16 vCPUs (AMD EPYC)."]}